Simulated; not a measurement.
{"step": "CH2CHCH2* + O* → CH2CHCH* + OH*", "face": "Ir(111)", "about": "Part of a network of reactions for the thermal atomic layer deposition of Ir on itself. The slab was cut from the crystal at rev-vdW-DF2's lattice (a = 3.859 Å), and is 11.1 Å thick, with its lowest 67% of atoms held. In rev-vdW-DF2's tests of this slab with Cl, CO and an adatom, a finer k-mesh than the energies' moved an energy of adsorption by up to 0.02 eV (1.0%), a wider cell (where the site was the same) by 0.05 eV (2.3%), and more held layers by 0.06 eV (2.9%), where the percentages are of those energies' mean size.", "method": "Plane-wave PAW DFT in our DFT code. rev-vdW-DF2 made the structures and vibrations, from starts that learned potentials proposed, and r²SCAN+rVV10, optB88-vdW and RPBE are single points on those structures. optB88-vdW is close kin to rev-vdW-DF2, so their agreement shows little, and RPBE has no dispersion, so it binds large fragments too weakly. A star marks what is adsorbed. Each fragment is alone in its cell on a clean face, where a film that grows is crowded and rough. Energies are electronic, with no zero-point energy unless they say so. The slab is Ir96, with its lowest 64 atoms held, in a cell of 1.03 nm² by 27.5 Å, with a dipole correction. Its k-mesh is 2×2 shifted for structures and 3×3 shifted for energies, which are extrapolated from a Gaussian smearing of 0.2 eV. Each energy had a search for lower electronic states. rev-vdW-DF2's also tested for a magnet, and the other methods have spin only where it found one. Wavenumbers are with the slab held still, so by the reduced mass the stretch of a bond to one of its atoms is too low, by up to about half where that atom is much the lighter. Reactants and products are each at their lowest found, and apart, from runs that aren't among those timed here. Atoms count as bonded within 1.22 times the sum of their covalent radii plus 0.1 Å, and hollows of different stacking aren't told apart.", "search": "The learned potential PET-MAD began 18 scans and 40 guesses with the bonds half made, and refined the lowest, which it also tried at 24 other places. Another learned potential climbed from 32 copies of the lowest tops. DFT tried 4 of the lowest paths, and a lower one may exist. Moves between sites and conformers are taken to be faster than the step. One calculator jumped between all these structures, which is the likely cause of any warning on its trajectory's energy.", "known_errors": ["Against 15 barriers of small molecules on Ru, Rh, Ir and NiAl, derived from measurements (three are those of functionals that match molecular beams, one of them RPBE), the mean absolute error was 0.41 eV (46% of the mean size) in rev-vdW-DF2, 0.50 (55%) in r²SCAN+rVV10, 0.35 (39%) in optB88-vdW and 0.16 (18%) in RPBE. On average rev-vdW-DF2 put the 7 from the gas 0.56 eV (77%) too low, the 5 splittings on the surface 0.29 eV (31%) too low and the 3 recombinations 0.28 eV (22%) too high. In rev-vdW-DF2, 29 differences between them of over 0.2 eV (0.87 on average) were 58% off, and 86% had the right sign. So rev-vdW-DF2 missed our pass mark (0.2 eV and 25%, with differences under 50% off and 85% right in sign). RPBE met it. Trends between faces are barely tested. No measured case had a halogen, a precursor or a large ligand, or was on Mo or a silicide.", "A random 162 steps were searched again on PET-MAD alone, about three times as hard and from another seed. In rev-vdW-DF2 its top was over 0.1 eV lower (about 14% of a typical barrier) in 24, and that much higher in 11. Only 10 of the lower ones were converged saddles that lead to the products, and those were at most 0.5 eV lower.", "As a test of the program alone, VASP made r²SCAN+rVV10 single points on the same structures for 1099 steps of smaller fragments without spin. Its barriers differed from our DFT code's by a mean 0.004 eV (0.6% of their mean size), and by at most 0.03."], "outcome": "The top is a saddle that was converged on DFT's forces, with a negative curvature along its mode. DFT relaxations from its two sides gave the structures before and after it. Those could stop at 0.05 eV/Å, so either may be a shelf and no true minimum.", "top_above_the_reactants_eV": {"rev-vdW-DF2": 1.38, "r²SCAN+rVV10": 1.49, "optB88-vdW": 1.42, "RPBE": 1.42, "range": "0.11 eV, 8% of their mean size (0.11 eV without RPBE)"}, "reaction_energy_eV": {"rev-vdW-DF2": 0.15, "r²SCAN+rVV10": 0.11, "optB88-vdW": 0.23, "RPBE": 0.19, "range": "0.12 eV, 71% of their mean size (0.12 eV without RPBE)", "signs": "agree"}, "rates": {"about": "By transition-state theory, at kT/h over the highest in free energy of the top and the two sides, with no tunnelling, diffusion or count of equivalent paths. Where two fragments meet, a constant is per site, and is to be multiplied by both coverages. The adsorbate's atoms vibrate harmonically on a rigid slab, with imaginary modes and those under 50 cm⁻¹ raised to that, which understates the entropy of what is loosely bound.", "°C": [200, 300, 400], "forward": {"rev-vdW-DF2_zero_point_change_to_the_top_eV": -0.16, "rev-vdW-DF2_prefactor_over_the_top_at_300_°C_per_s": "2.8e+12", "log10_rate_constant_per_s": {"rev-vdW-DF2": [-0.7, 1.7, 3.3], "r²SCAN+rVV10": [-1.8, 0.7, 2.5], "optB88-vdW": [-1.1, 1.3, 3.0], "RPBE": [-1.0, 1.3, 3.0], "range": [1.1, 1.0, 0.8], "range_without_RPBE": [1.1, 1.0, 0.8]}}, "backward": {"rev-vdW-DF2_zero_point_change_to_the_top_eV": -0.13, "rev-vdW-DF2_prefactor_over_the_top_at_300_°C_per_s": "8.5e+12", "log10_rate_constant_per_s": {"rev-vdW-DF2": [1.1, 3.2, 4.7], "r²SCAN+rVV10": [-0.4, 2.0, 3.6], "optB88-vdW": [1.6, 3.6, 5.0], "RPBE": [1.1, 3.2, 4.7], "range": [2.0, 1.6, 1.4], "range_without_RPBE": [2.0, 1.6, 1.4]}}}, "in_rev-vdW-DF2": {"apart": {"CH2CHCH2*": "C to 1 Ir (×2)", "O*": "O to 3 Ir", "CH2CHCH*": "C to 2 Ir; C to 1 Ir (×2)", "OH*": "O to 2 Ir"}, "along_the_path": {"before": {"eV_against_the_top_on_the_structures_mesh": -1.28, "parting_C1–H3_Å": 1.09, "forming_H3–O9_Å": 2.42, "bonded": "C to 1 Ir (×3); O to 3 Ir"}, "top": {"eV_against_the_top_on_the_structures_mesh": 0.0, "parting_C1–H3_Å": 1.43, "forming_H3–O9_Å": 1.19, "bonded": "C to 1 Ir (×3); O to 2 Ir"}, "after": {"eV_against_the_top_on_the_structures_mesh": -0.95, "parting_C1–H3_Å": 2.86, "forming_H3–O9_Å": 0.98, "bonded": "C to 2 Ir; C to 1 Ir (×2); O to 2 Ir"}}, "at_the_top": {"bonds_to_the_slab_Å": {"C1–Ir(s)": [2.01], "C4–Ir(s)": [2.3], "C6–Ir(s)": [2.17], "O9–Ir(s)": [2.08, 2.09]}, "own_bonds_Å": {"C1–H2": 1.1, "C1–C4": 1.46, "C4–H5": 1.1, "C4–C6": 1.43, "C6–H7": 1.09, "C6–H8": 1.09, "H3–O9": 1.19}, "bader_charge_e": -0.65, "bader_charges_e": {"C1": -0.27, "H2": 0.05, "H3": 0.41, "C4": -0.08, "H5": 0.06, "C6": -0.09, "H7": 0.06, "H8": 0.05, "O9": -0.84}, "work_function_eV": {"clean": 5.75, "with_it": 5.11}, "d_band_centre_of_the_bonded_atoms_when_clean_eV": -2.13, "largest_move_of_a_slab_atom_Å": 0.21, "wavenumbers_cm-1": "1348i 109 162 193 263 335 401 427 482 551 609 760 781 861 923 961 1004 1132 1169 1186 1272 1341 1434 2950 2985 3019 3102", "structure_Å": "C1 0.00 0.00 2.04; H2 -0.78 -0.38 2.71; H3 1.11 -0.90 2.02; C4 0.39 1.40 2.23; H5 -0.42 2.08 2.55; C6 1.72 1.91 2.32; H7 2.54 1.21 2.52; H8 1.85 2.90 2.76; O9 2.03 -1.55 1.65; Ir(s) -0.21 -0.30 0.06; Ir(s) 1.26 2.04 0.21; Ir(s) 1.28 -2.70 0.08; Ir(s) 2.68 -0.40 0.03"}}, "run_times": ["a search for a fragment's poses with the learned potential PET-MAD (104 atoms): 536 s on 16 vCPUs (AMD EPYC).", "a search for a step's saddles with the learned potential PET-MAD (105 atoms): 2,520 s on 16 vCPUs (AMD EPYC).", "rev-vdW-DF2 search for a saddle and its ends in our DFT code, with the learned potential PET-MAD choosing the steps, 2 runs (105 atoms): 1,121 to 2,636 s each on 16 vCPUs (AMD EPYC).", "rev-vdW-DF2 relaxation of a slab in our DFT code (96 atoms): 58 s on 16 vCPUs (AMD EPYC).", "rev-vdW-DF2 single point on a slab in our DFT code, with a search for lower electronic states, 3 runs (96 to 105 atoms): 30 to 915 s each on 16 vCPUs (AMD EPYC).", "r²SCAN+rVV10 single point on a slab in our DFT code, with a search for lower electronic states, 2 runs (96 to 105 atoms): 206 to 227 s each on 16 vCPUs (AMD EPYC).", "optB88-vdW single point on a slab in our DFT code, with a search for lower electronic states, 2 runs (96 to 105 atoms): 52 to 128 s each on 16 vCPUs (AMD EPYC).", "RPBE single point on a slab in our DFT code, with a search for lower electronic states, 2 runs (96 to 105 atoms): 39 to 60 s each on 16 vCPUs (AMD EPYC).", "searches for saddles and their ends with a learned potential, and not DFT (105 atoms): 19 s on one shared H100.", "rev-vdW-DF2 force constants of an adsorbate by finite differences in our DFT code, 2 runs (105 atoms): 795 to 1,112 s each on 16 vCPUs (AMD EPYC)."]}